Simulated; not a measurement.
{"formula": "AgGaS2", "space_group": "I-42d", "property": "the optical frequencies, with the atoms that move in each", "method": {"name": "lattice dynamics at Γ, starting from the crystal as relaxed in PBE0", "program": "our DFT code", "run_in": "PBE0", "as_run": ["Our DFT code calculated the vibrations at Γ by perturbation theory in PBE0, for the relaxed crystal. The force constants come from a coarser k-mesh than usual, and are corrected by the change that r²SCAN shows between the two."], "in_general": "The harmonic frequencies at the zone centre of the primitive cell are calculated in the ground state's own method and magnetic order, for a metal or an insulator. They leave out the longitudinal shift, anharmonicity and the rest of the zone, so they can't show that a crystal is stable. Against 15 or more crystals' measurements, r²SCAN's and HSE06's highest frequency was typically 2 or 3% off, more if soft. Our DFT code gives the force constants, or VASP the forces on displaced atoms, from which our own scripts take them. The scripts impose the crystal's symmetry and the acoustic sum rule, and find the modes."}, "notes": ["Our DFT code calculated the vibrations at Γ by perturbation theory in PBE0, for the relaxed crystal. The force constants come from a coarser k-mesh than usual, and are corrected by the change that r²SCAN shows between the two."], "structure": {"cell": {"a": 5.766, "c": 10.441}, "sites": [["Ag", "4a", 0, 0, 0], ["Ga", "4b", 0, 0, 0.5], ["S", "8d", 0.2908, 0.25, 0.125]], "relaxed_in": "PBE0", "starting_structure": "a measured one from the Crystallography Open Database"}, "values": {"lowest_optical_vibration_at_Γ_in_cm⁻¹": 40, "highest_vibration_at_Γ_without_the_longitudinal_shift_in_cm⁻¹": 364}, "notes_on_the_results": {"notes": ["Optical vibrations at Γ in cm⁻¹, each with the element that has the largest share of its kinetic energy: 40 (×2, 83% Ag), 59 (93% Ag), 66 (49% Ag), 97 (×2, 45% Ag), 159 (×2, 65% Ga), 193 (75% Ga), 206 (81% S), 216 (×2, 86% S), 240 (100% S), 291 (100% S), 318 (×2, 59% S), 329 (79% S), 361 (82% S), 363 (×2, 83% S), 364 (100% S). In a polar crystal these are the transverse frequencies.", "Each element's frequency in cm⁻¹, if one of its atoms moved in every primitive cell, all in step, with the other atoms held, as a root mean square over sites and directions: Ag 83, Ga 205 and S 280. The root mean square of all the frequencies at Γ, with the three acoustic ones as zero, is 227 cm⁻¹."]}, "run_times": {"this_calculation": ["Our DFT code, PBE0 DFPT Γ-point phonons with their ground state (8 atoms, 32 k-points): 12 min on 16 vCPUs (Intel Xeon).", "Our DFT code, r²SCAN DFPT Γ-point phonons with their ground state (8 atoms, 32 k-points): 8.7 min on 4 vCPUs (Intel Xeon).", "Our DFT code, r²SCAN DFPT Γ-point phonons with their ground state (8 atoms, 5×5×5 k-mesh): 94 s on 16 vCPUs (Intel Xeon).", "Together these used 4.2 vCPU-hours."]}}